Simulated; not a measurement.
{"step": "Ir(CH2CHCHCH2)(Cp)* + O* → Ir(cyclo[CCHCHCHCH])(CH2CHCHCH2)* + OH*", "abbreviations": {"Cp": "cyclopentadienyl, C5H5"}, "face": "Ir(111)", "about": "Part of a network of reactions for the thermal atomic layer deposition of Ir on itself. The slab was cut from the crystal at rev-vdW-DF2's lattice (a = 3.859 Å), and is 11.1 Å thick, with its lowest 67% of atoms held. In rev-vdW-DF2's tests of this slab with Cl, CO and an adatom, a finer k-mesh than the energies' moved an energy of adsorption by up to 0.02 eV (1.0%), a wider cell (where the site was the same) by 0.05 eV (2.3%), and more held layers by 0.06 eV (2.9%), where the percentages are of those energies' mean size.", "method": "Plane-wave PAW DFT in our DFT code. rev-vdW-DF2 made the structures and vibrations, from starts that learned potentials proposed, and r²SCAN+rVV10, optB88-vdW and RPBE are single points on those structures. optB88-vdW is close kin to rev-vdW-DF2, so their agreement shows little, and RPBE has no dispersion, so it binds large fragments too weakly. A star marks what is adsorbed. Each fragment is alone in its cell on a clean face, where a film that grows is crowded and rough. Energies are electronic, with no zero-point energy unless they say so. The slab is Ir150, with its lowest 100 atoms held, in a cell of 1.61 nm² by 32.5 Å, with a dipole correction. Its k-mesh is 2×2 shifted for structures and 3×3 shifted for energies, which are extrapolated from a Gaussian smearing of 0.2 eV. Each energy had a search for lower electronic states. rev-vdW-DF2's also tested for a magnet, and the other methods have spin only where it found one. Wavenumbers are with the slab held still, so by the reduced mass the stretch of a bond to one of its atoms is too low, by up to about half where that atom is much the lighter. Reactants and products are each at their lowest found, and apart, from runs that aren't among those timed here. For a metal complex that any cycle doses, a whole silane, H2, O2, O3 and N2O, that is only among the forms in which it lands from the gas. Atoms count as bonded within 1.22 times the sum of their covalent radii plus 0.1 Å, and hollows of different stacking aren't told apart.", "search": "The learned potential PET-MAD began 18 scans and 40 guesses with the bonds half made, and refined the lowest, which it also tried at 24 other places. Another learned potential climbed from 32 copies of the lowest tops. DFT tried 4 of the lowest paths, and a lower one may exist. Moves between sites and conformers are taken to be faster than the step. One calculator jumped between all these structures, which is the likely cause of any warning on its trajectory's energy.", "known_errors": ["Against 15 barriers of small molecules on Ru, Rh, Ir and NiAl, derived from measurements (three are those of functionals that match molecular beams, one of them RPBE), the mean absolute error was 0.41 eV (46% of the mean size) in rev-vdW-DF2, 0.50 (55%) in r²SCAN+rVV10, 0.35 (39%) in optB88-vdW and 0.16 (18%) in RPBE. On average rev-vdW-DF2 put the 7 from the gas 0.56 eV (77%) too low, the 5 splittings on the surface 0.29 eV (31%) too low and the 3 recombinations 0.28 eV (22%) too high. In rev-vdW-DF2, 29 differences between them of over 0.2 eV (0.87 on average) were 58% off, and 86% had the right sign. So rev-vdW-DF2 missed our pass mark (0.2 eV and 25%, with differences under 50% off and 85% right in sign). RPBE met it. Trends between faces are barely tested. No measured case had a halogen, a precursor or a large ligand, or was on Mo or a silicide.", "In all 26 whole reactions that were checked against tabulated enthalpies (of metal halides, carbonyls and RuO₄), all four methods put the way from the gaseous precursor to the film too far uphill, by a mean 1.6 to 1.9 eV a molecule (47% to 57% of the mean size). Their spread doesn't show this error, and how it's shared among the steps is unknown.", "A random 162 steps were searched again on PET-MAD alone, about three times as hard and from another seed. In rev-vdW-DF2 its top was over 0.1 eV lower (about 14% of a typical barrier) in 24, and that much higher in 11. Only 10 of the lower ones were converged saddles that lead to the products, and those were at most 0.5 eV lower.", "As a test of the program alone, VASP made r²SCAN+rVV10 single points on the same structures for 1099 steps of smaller fragments without spin. Its barriers differed from our DFT code's by a mean 0.004 eV (0.6% of their mean size), and by at most 0.03."], "outcome": "The top is a saddle that was converged on DFT's forces, with a negative curvature along its mode. DFT relaxations from its two sides gave the structures before and after it. Those could stop at 0.05 eV/Å, so either may be a shelf and no true minimum.", "top_above_the_reactants_eV": {"rev-vdW-DF2": 0.75, "r²SCAN+rVV10": 0.87, "optB88-vdW": 0.76, "RPBE": 0.71, "range": "0.16 eV, 21% of their mean size (0.12 eV without RPBE)"}, "reaction_energy_eV": {"rev-vdW-DF2": -2.87, "r²SCAN+rVV10": -3.28, "optB88-vdW": -2.65, "RPBE": -1.52, "range": "1.76 eV, 68% of their mean size (0.63 eV without RPBE)", "signs": "agree"}, "rates": {"about": "By transition-state theory, at kT/h over the highest in free energy of the top and the two sides, with no tunnelling, diffusion or count of equivalent paths. Where two fragments meet, a constant is per site, and is to be multiplied by both coverages. The adsorbate's atoms vibrate harmonically on a rigid slab, with imaginary modes and those under 50 cm⁻¹ raised to that, which understates the entropy of what is loosely bound.", "°C": [200, 300, 400], "forward": {"rev-vdW-DF2_zero_point_change_to_the_top_eV": -0.1, "rev-vdW-DF2_prefactor_over_the_top_at_300_°C_per_s": "1.5e+13", "log10_rate_constant_per_s": {"rev-vdW-DF2": [6.3, 7.5, 8.4], "r²SCAN+rVV10": [4.9, 6.4, 7.5], "optB88-vdW": [6.1, 7.4, 8.4], "RPBE": [6.6, 7.9, 8.7], "range": [1.7, 1.5, 1.2], "range_without_RPBE": [1.4, 1.1, 0.9]}}, "backward": {"rev-vdW-DF2_zero_point_change_to_the_top_eV": -0.07, "rev-vdW-DF2_prefactor_over_the_top_at_300_°C_per_s": "2.1e+14", "log10_rate_constant_per_s": {"rev-vdW-DF2": [-23.5, -16.9, -12.2], "r²SCAN+rVV10": [-29.2, -21.6, -16.2], "optB88-vdW": [-21.3, -15.0, -10.7], "RPBE": [-8.8, -4.7, -1.8], "range": [20.4, 16.9, 14.4], "range_without_RPBE": [7.9, 6.6, 5.5]}}}, "in_rev-vdW-DF2": {"apart": {"Ir(CH2CHCHCH2)(Cp)*": "C to 1 Ir", "O*": "O to 3 Ir", "Ir(cyclo[CCHCHCHCH])(CH2CHCHCH2)*": "Ir to 3 Ir; C to 1 Ir (×8)", "OH*": "O to 2 Ir"}, "along_the_path": {"before": {"eV_against_the_top_on_the_structures_mesh": -0.57, "parting_C14–H15_Å": 1.09, "forming_H15–O22_Å": 2.4, "bonded": "C to 1 Ir; O to 3 Ir"}, "top": {"eV_against_the_top_on_the_structures_mesh": 0.0, "parting_C14–H15_Å": 1.33, "forming_H15–O22_Å": 1.4, "bonded": "C to 1 Ir; O to 2 Ir"}, "after": {"eV_against_the_top_on_the_structures_mesh": -0.72, "parting_C14–H15_Å": 2.39, "forming_H15–O22_Å": 1.0, "bonded": "C to 1 Ir; O to 2 Ir"}}, "at_the_top": {"bonds_to_the_slab_Å": {"C14–Ir(s)": [2.13], "O22–Ir(s)": [2.04, 2.05]}, "own_bonds_Å": {"Ir1–C2": 2.16, "Ir1–C5": 2.15, "C2–C5": 1.44, "Ir1–C7": 2.13, "C5–C7": 1.43, "Ir1–C9": 2.12, "C7–C9": 1.45, "Ir1–C12": 2.21, "Ir1–C14": 2.3, "C12–C14": 1.48, "C14–H15": 1.33, "Ir1–C16": 2.23, "C14–C16": 1.47, "Ir1–C18": 2.21, "C16–C18": 1.42, "Ir1–C20": 2.23, "C12–C20": 1.42, "C18–C20": 1.45}, "bader_charge_e": -0.41, "bader_charges_e": {"Ir1": 0.57, "C2": -0.12, "C5": -0.08, "C7": -0.09, "C9": -0.09, "C12": -0.11, "C14": -0.29, "C16": -0.08, "C18": -0.09, "C20": -0.08, "O22": -0.84}, "work_function_eV": {"clean": 5.75, "with_it": 4.64}, "d_band_centre_of_the_bonded_atoms_when_clean_eV": -2.13, "largest_move_of_a_slab_atom_Å": 0.12, "wavenumbers_cm-1": "1067i 24 25 38 57 65 112 130 174 217 300 311 329 337 388 390 418 432 477 485 557 561 629 666 780 800 807 816 820 831 873 883 888 893 921 930 961 973 978 1019 1024 1035 1045 1078 1091 1145 1180 1205 1255 1329 1354 1362 1392 1411 1447 1456 3005 3023 3074 3083 3096 3098 3100 3102 3139 3153", "structure_Å": "Ir1 0.00 0.00 4.36; C2 1.28 1.69 4.76; H3 1.78 1.55 5.72; H4 1.94 2.03 3.96; C5 -0.09 2.12 4.70; H6 -0.44 2.77 3.89; C7 -1.03 1.45 5.53; H8 -2.10 1.63 5.41; C9 -0.49 0.41 6.38; H10 0.40 0.61 6.99; H11 -1.21 -0.26 6.86; C12 1.10 -1.36 3.00; H13 2.14 -1.18 2.73; C14 -0.05 -0.87 2.22; H15 -0.04 0.45 2.10; C16 -1.22 -1.30 3.01; H17 -2.25 -1.08 2.75; C18 -0.79 -2.05 4.14; H19 -1.43 -2.53 4.87; C20 0.66 -2.11 4.12; H21 1.29 -2.63 4.83; O22 -0.03 1.75 1.58; Ir(s) -0.04 -0.87 0.09; Ir(s) -1.40 1.60 0.06; Ir(s) 1.33 1.60 0.07"}}, "notes": ["Ir(CH2CHCHCH2)(Cp)* is taken as it lands from the gas, with no full bond from its Ir to the slab. A form with one may be much lower, and may be the one in which it lands on another face.", "Whatever has over nine atoms other than H is in a wider cell than the rest. Each energy is taken against its own cell's clean slab."], "doubts": ["Some of these results are doubtful; see the notes after them."], "notes_on_the_results": {"doubts": ["Ir(cyclo[CCHCHCHCH])(CH2CHCHCH2)* has a ring that lies on the slab, and holds its Ir by only one carbon, so it's well on the way to splitting."]}, "run_times": ["a search for a fragment's poses with the learned potential PET-MAD (171 atoms): 1,483 s on 16 vCPUs (Intel Xeon).", "a search for a step's saddles with the learned potential PET-MAD (172 atoms): 1,737 s on 16 vCPUs (AMD EPYC).", "rev-vdW-DF2 search for a saddle and its ends in our DFT code, with the learned potential PET-MAD choosing the steps, 2 runs (172 atoms): 2,693 to 12,529 s each on 16 vCPUs (AMD EPYC).", "rev-vdW-DF2 relaxation of a slab in our DFT code (150 atoms): 177 s on 16 vCPUs (AMD EPYC).", "a run of our DFT code that needed more memory, 2 runs (150 to 172 atoms): 257 to 329 s each on 16 vCPUs (AMD EPYC).", "rev-vdW-DF2 single point on a slab in our DFT code, with a search for lower electronic states, 2 runs (150 to 172 atoms): 979 to 2,007 s each on 32 vCPUs (AMD EPYC, Intel Xeon).", "r²SCAN+rVV10 single point on a slab in our DFT code, with a search for lower electronic states, 2 runs (150 to 172 atoms): 796 to 1,635 s each on 16 vCPUs (AMD EPYC).", "optB88-vdW single point on a slab in our DFT code, with a search for lower electronic states, 2 runs (150 to 172 atoms): 234 to 1,012 s each on 16 vCPUs (AMD EPYC, Intel Xeon).", "RPBE single point on a slab in our DFT code, with a search for lower electronic states, 2 runs (150 to 172 atoms): 158 to 350 s each on 16 vCPUs (AMD EPYC).", "rev-vdW-DF2 single point on a slab in our DFT code, with a search for lower electronic states (150 atoms): 92 s on 16 vCPUs (AMD EPYC).", "searches for saddles and their ends with a learned potential, and not DFT (172 atoms): 25 s on one shared H100.", "rev-vdW-DF2 force constants of an adsorbate by finite differences in our DFT code, 4 runs (172 atoms): 2,031 to 6,417 s each on 16 vCPUs (AMD EPYC, Intel Xeon)."]}